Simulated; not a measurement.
{"formula": "MgMoFe4", "space_group": "F-43m", "property": "electric field gradients and quadrupole couplings", "method": {"name": "r²SCAN", "program": "dft", "known_error": "In our tests on 74 crystals, none a known magnet or with a U, 83 quadrupole couplings lay typically 10% from the measured ones, but small ones can be far off, and in four salts with nearly degenerate d orbitals Fe's Mössbauer splittings were mostly 1.6 to 3 times too large."}, "notes": ["The gradients are for atoms at rest. Vzz is the tensor's principal value of largest size.", "The gradients are those of the magnetic state, whose order, uneven filling of the orbitals or slight distortion can give a site a gradient or an asymmetry that the structure's symmetry forbids. Where it makes a site's atoms differ, the largest is given.", "The remaining notes are on the crystal's structure and ground state.", "r²SCAN puts the magnetic metals Cr, Fe and Co too low in energy beside many of their compounds, so one that has been made can seem unstable, most of all where that element is among its competing phases.", "r²SCAN can give a metal moments that are too large, or that the real one lacks, and can choose the wrong order."], "structure": {"cell": {"a": 6.827}, "sites": [["Mg", "4a", 0, 0, 0], ["Mo", "4c", 0.25, 0.25, 0.25], ["Fe", "16e", 0.6256, 0.6256, 0.6256]], "relaxed_in": "r²SCAN", "starting_structure": "a calculated one from the Alexandria database"}, "values": {"sites": {"Mg": {"Vzz_1e21_V_per_m2": 0.0}, "Mo": {"Vzz_1e21_V_per_m2": 0.0}, "Fe": {"Vzz_1e21_V_per_m2": -8.7, "asymmetry": 0.0, "Vzz_axis": "along ⟨111⟩"}}}, "ground_state": {"method": "r²SCAN", "program": "dft", "energy_above_hull_meV_per_atom": 178, "magnetic_order": "ferrimagnetic"}, "notes_on_the_results": {"notes": ["Among the atoms of Fe, Vzz lies along 4 different directions.", "By Löwdin's projections, Fe's d orbitals hold 6.82 electrons, and dxy + dx²−y² − (dxz + dyz)/2 − dz² is −0.19, with z along the axis of Vzz. These counts move charge from anions to cations, so they compare only between sites with like neighbours, and to about 0.03 electron. A positive imbalance makes Vzz more positive, but uneven p orbitals, which aren't counted, often outweigh it."]}, "run_times": {"this_property": ["r²SCAN single point with electric field gradients (6 atoms, 17×17×17 k-mesh, spin-polarised): 37 s on 16 vCPUs (AMD EPYC).", "r²SCAN single point with electric field gradients (6 atoms, 13×13×13 k-mesh, spin-polarised): 67 s on 4 vCPUs (AMD EPYC).", "r²SCAN single point (6 atoms, 10×10×10 k-mesh, spin-polarised): 41 s on 4 vCPUs (AMD EPYC).", "Together these used 17 vCPU-minutes."]}}